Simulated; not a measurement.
{"formula": "La4GeBi2", "space_group": "I-42d", "property": "magnetic moments under pressure", "method": {"name": "r²SCAN+rVV10, from cells of slightly less and more volume with the shape and atoms relaxed, at 0 K", "program": "dft", "known_error": "In our tests of r²SCAN on three strongly magnetic metals, the net moment's fall with pressure was within 12% of the measured one in two of them, but three times too small in YFe₂, and in 29 crystals whose d ln m/d ln V was 1 or more, another meta-GGA found no magnetic order in half, and typically differed by a factor of two in the rest."}, "notes": ["The values leave out spin–orbit coupling."], "caution": "The crystal's structure or ground state is in some doubt; see the notes after the results.", "structure": {"cell": {"a": 9.618, "c": 9.842}, "sites": [["La", "16e", 0.0688, 0.1944, 0.2953], ["Ge", "4a", 0, 0, 0], ["Bi", "8d", 0.3871, 0.25, 0.125]], "relaxed_in": "r²SCAN+rVV10", "starting_structure": "a calculated one, made by putting other elements into a structure from the Materials Project or the Crystallography Open Database and relaxing it with the learned potential PET-OMat"}, "values": {"log_moment_slope_with_log_volume": 3.39, "hydrostatic_bulk_modulus_GPa": 50.0}, "ground_state": {"method": "r²SCAN+rVV10", "program": "dft", "energy_above_hull_meV_per_atom": 20, "magnetic_order": "ferromagnetic"}, "notes_on_the_results": {"notes": ["With 2% less and more volume (steps of 0.02 in ln V), and the shape and atoms relaxed, in the same magnetic order, the pressure changes by +1.03 and −0.97 GPa, which is a bulk modulus of 50.0 GPa. Each 1% of volume changes a by 0.29% and c by 0.42%.", "The integral of the spin density's size, which is 0.27 μB per atom, changes by −7.72% when squeezed and by +5.84% when stretched, so d ln m/d ln V is 3.39. The net moment changes by −0.122 and +0.090 μB per formula unit.", "The remaining notes are on the crystal's structure and ground state.", "DFT often gives a metal weak moments that the real one lacks, so this one's may not be real."]}, "run_times": {"this_property": ["r²SCAN+rVV10 relaxation in a fixed cell, 5 runs (14 atoms, 192 k-points, spin-polarised): from 39 s (1 step) to 4.7 min (4 steps) on 16 vCPUs, summing to 9.4 min."]}}